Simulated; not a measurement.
{"formula": "SnO2", "space_group": "P4_2/mnm", "property": "point defect", "of": {"defect": "interstitial Cu"}, "method": {"name": "HSE06 supercell at one k-point, with the atoms relaxed from where r²SCAN left them after a search in PBEsol, and corrected for its size, with r²SCAN's changes of energy in a larger supercell of 144 atoms", "program": "VASP 6.6.1, with our DFT code for the band gap and the permittivities, and pydefect 0.10.1 for the correction", "known_error": "Twelve levels of V to Ni in five semiconductors, none an oxide or halide, lay 0.2 eV too near the valence band on average and up to 0.75; those tests had no larger supercell and no relaxation in the hybrid. This method failed a later check on impurities of many sorts, though it would have passed without the cases in Ge. It missed 11 of 52 measured levels, and we allowed at most a fifth. With each missed one put at a band edge, it was off by 17% of the gap on average, and a guess of mid-gap by 24%. That leaves out 54 more, which it hadn't settled or hadn't been run for. Of the 33 in hosts other than Ge it missed 2, and was off by 9%, against that guess's 24%."}, "notes": ["Charges from +3 to −1 were calculated, in a supercell of 72 atoms whose images lie 9.5 Å apart. There, at one mean-value k-point, away from Γ, VASP relaxed 14 defect structures with PBEsol, and then, with r²SCAN, the best at each charge that the defect held. A relaxation stops, often at its first step in the second functional, once it is predicted to gain under 4 meV more in the first or 8 meV in the second, and that gain is counted. One that runs out of steps may have up to 50 meV left. The size correction (after Kumagai and Oba) uses a static permittivity of 9.6 to 11.9 by axis.", "Where Cu has a partly filled d or f shell, its levels are less sure, since its starting structures and spins come from semilocal functionals, and a hybrid too can misplace such a shell.", "Each charge's spin was chosen at a k-point that splits degenerate levels, and in PBEsol unless another came close there, so a higher one may be the true one. Only its likeliest places were calculated, so a lower one may have been missed. Only the nearest neighbours are listed, so longer bonds may be left out.", "The remaining notes are on the crystal's structure and ground state.", "The gap of an oxide of Zn, Cd, In or tetravalent Sn in r²SCAN is often half the real one."], "caution": "Some of these results are doubtful; see the notes after them.", "values": {"host_band_gap_eV": 2.84, "stable_charges": [2, 1, 0], "transition_levels": [{"charges": "+2/+1", "above_valence_band_eV": 2.26, "below_conduction_band_eV": 0.58}, {"charges": "+1/0", "above_valence_band_eV": 2.81, "below_conduction_band_eV": 0.03, "kind": "shallow donor"}], "capture_of_a_carrier": {"charge_before": 1, "captures": "hole", "zero_phonon_line_eV": 2.26, "relaxation_energy_eV": 1.1, "mean_phonon_energy_meV": 58, "huang_rhys_factor": 18.9, "classical_barrier_to_nonradiative_capture_eV": 0.3, "emission_peak_if_radiative_eV": 1.16, "emission_width_at_300_K_eV": 0.66}}, "structure": {"cell": {"a": 4.76, "c": 3.201}, "sites": [["Sn", "2a", 0, 0, 0], ["O", "4f", 0.3059, 0.3059, 0]], "relaxed_in": "r²SCAN", "starting_structure": "a measured one from the Crystallography Open Database"}, "ground_state": {"method": "r²SCAN", "program": "our DFT code", "energy_above_hull_meV_per_atom": 0, "magnetic_order": "none"}, "notes_on_the_results": {"notes": ["VASP then relaxed the perfect cell and four of the defect's structures in HSE06, on the same lattice. The perfect cell's atoms hardly moved. The valence-band top is the perfect cell's highest level, moved by r²SCAN's step from its k-point to the true top, and the gap of 2.8 eV is HSE06's by our DFT code. These values leave out spin–orbit coupling, which hardly changes the ground state's gap.", "With r²SCAN, VASP also relaxed the states that are stable or nearly so in a larger supercell, of 144 atoms whose images lie 13.5 Å apart, and corrected them likewise. That changed their energies by +0.09 eV at +3, +0.03 eV at +2 and +0.02 eV at +1. HSE06 wasn't run in that cell, and its energies at those charges are given the same changes.", "As the Fermi level rises through the gap, the defect's charge goes from +2 to +1, then 0. (+2/+1) lies 2.26 eV above the valence-band top and 0.58 eV below the conduction-band bottom. (+1/0) is shallow: no deeper state of its electron was found, and a hydrogen-like model with a calculated band mass of 0.22 free-electron masses binds it by roughly 0.025 eV. No negative state was found to be stable in the gap.", "Counting from the valence-band top, the study from r²SCAN's energies, in the same gap, has (+3/+2) at 0.30 eV; (+2/+1) at 2.19 eV; (+1/0) shallow, about 0.025 eV from the conduction-band bottom by a hydrogen-like model.", "At a charge of +1, it has 4 O at 1.89 to 2.31 Å. At a charge of +2, with one unpaired electron and 70% of the atoms' spin on one Cu, it has 6 O at 1.85 to 2.23 Å.", "In HSE06 some of the charge is in a band at a charge of 0, so that state is left out.", "The defect's own relaxation in HSE06 gained 0.02 eV at +3, 0.01 eV at +2 and 0.01 eV at +1.", "At a charge of +1 the defect can capture a hole from the valence-band top, which frees 2.26 eV. The atoms then move, by 2.2 amu^½ Å in mass-weighted distance, and give 1.10 eV to phonons, so the emission peaks at 1.16 eV. Of that relaxation, 0.32 eV is the correction for the cell's size, mostly for the ions' polarisation beyond it. The motion and its forces are only those within the cell. By the forces that set off that motion, the phonons' mean energy is 58 meV, and so the Huang–Rhys factor is 19. That makes the band 0.60 eV wide at half its height in the cold, and 0.66 eV at 300 K. The two states' parabolas cross 0.30 eV up, which is the classical barrier to capture without light. Any error in HSE06's gap passes into these energies. Stiff modes rule the phonons' mean energy, so the Huang–Rhys factor is a lower bound. This isn't the light of a transition within Cu's own d or f shells, which wasn't calculated. In our one test, HSE06 put the emission of C in GaN 0.6 eV too low.", "These further numbers aren't settled. A state at a charge of 0 isn't counted, since some of the charge is in a band. If it is counted, then by HSE06's own states, at +3, +2, +1 and 0, (+1/0) lies 0.67 eV inside the conduction band. The energy of so spread an electron depends on the cell. At its one k-point, the perfect crystal's lowest empty level lies 1.02 eV above the conduction-band bottom, and the electron gains up to 0.15 eV by exchange with itself.", "In r²SCAN another spin lay about as low at a charge of +3. The hybrid may not have been run with that spin, so such a charge may be more stable than it seems here.", "A shallow level's depth isn't the hybrid's own, since the model takes its mass and permittivity from the study in r²SCAN. HSE06 often makes so wide a gap too narrow, by a few tenths of an eV or, in the widest, by over 2 eV, so levels may lie further from one edge or both than is given, and one just inside the true gap may be missed.", "The functionals r²SCAN and HSE06 agree that this defect can turn positive (a donor level), but not on its charges: in r²SCAN it is stable at a charge of +3, +2, +1 and 0; in HSE06 at +2, +1 and 0. A level counts here however deep it is, and needn't dope the crystal. The defect has no settled list of charges in DD-RSH-CAM. Of the levels that can be compared, (+3/+2) differs most: r²SCAN and DD-RSH-CAM put it 11% and 7% of the way up their gaps, and differ by 4% of the gap. Levels that aren't settled in DD-RSH-CAM are left out of this comparison, and the functionals may differ more on those. These results aren't independent: each hybrid starts from r²SCAN's structures and spins and tries no other charge, and r²SCAN takes HSE06's band edges.", "Across a series of dopants between the atoms in this crystal, r²SCAN and HSE06 agree on the trend of the levels that both give as values. Among 9 dopants, 13 pairs of those levels have the same charges and lie at least 5% of the gap apart in some functional, and both put 13 of these pairs in the same order. That leaves out any level that one of them doesn't settle, on which they may agree less. On whether a dopant can turn positive, negative, both or neither anywhere in the gap, they agree for 8 of the 8 whose stable charges both give. DD-RSH-CAM has too few of those levels to be compared."]}, "run_times": {"this_property": ["Our DFT code, r²SCAN single point (6 atoms, 175 k-points): 2 s on 4 vCPUs (AMD EPYC).", "Our DFT code, HSE06 single point (6 atoms, 175 k-points): 9 s on 16 vCPUs (AMD EPYC).", "Our DFT code, r²SCAN single point with band energies (6 atoms, 250 k-points, bands at 4 k-points): 5 s on 4 vCPUs (AMD EPYC).", "Our DFT code, r²SCAN DFPT Γ-point phonons, permittivity and Born charges with their ground state (6 atoms, 192 k-points, further k-points of its own for the field's response): 4 s on one H100 GPU.", "pydefect, finite-size charge corrections, 26 runs: 2 to 3 s each on 4 vCPUs (AMD EPYC), summing to 59 s.", "Its runs, timed or not, include those on the perfect crystal, and the semilocal search for the defect's structures."]}}